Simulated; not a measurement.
{"formula": "C14H18BrNO3S", "space_group": "P-1", "property": "refractive index and optical absorption", "method": {"name": "r²SCAN+rVV10 by independent particles, moved to HSE06's gap, without excitons, local fields, phonons or spin–orbit coupling", "program": "dft", "known_error": "In our tests on three crystals of molecules or rare-gas atoms the refractive index was 6 to 9% too high, partly because their relaxed cells are denser than the measured ones."}, "notes": ["Local fields, which are strong in a molecule or a molecular ion, would lower the index most along its bonds, and can halve the birefringence, though they hardly changed a carbonate's.", "The onsets rest on HSE06's gap, which is too narrow in such crystals, and leave out excitons, which lower a real edge and so take back much of that error, or reverse it. In our two tests, that gap lay 0.3 and 0.4 eV above the measured edge of absorption.", "Coordinates of k are in the reciprocal axes of the conventional cell.", "The remaining notes are on the crystal's structure and ground state.", "In a crystal of molecules, the gap in r²SCAN+rVV10 was typically 35 to 45% narrower than by G₀W₀ in our tests."], "values": {"refractive_index_at_long_wavelengths": 1.71, "electronic_permittivity": 2.93, "refractive_index_at_589_nm": 1.74, "refractive_index_at_589_nm_by_polarisation": {"at 36° from c": 1.63, "at 43° from b": 1.77, "at 28° from a": 1.81}, "birefringence_at_long_wavelengths": 0.164, "birefringence_at_589_nm": 0.182, "abbe_number": 36, "onset_of_direct_absorption_at_1_per_μm_eV": 5.04, "onset_above_band_gap_eV": 0.01, "onset_of_direct_absorption_at_10_per_μm_eV": 5.06, "direct_absorption_at_589_nm_per_μm": 0, "efficiency_of_an_ideal_solar_cell_0.5_μm_thick_by_direct_absorption_percent": 0.0}, "structure": {"cell": {"a": 7.384, "b": 9.741, "c": 10.391, "alpha": 78.21, "beta": 88.72, "gamma": 74.12}, "sites": [["C", "2i", 0.0727, 0.1022, 0.0914], ["C", "2i", 0.0626, 0.6508, 0.0233], ["C", "2i", 0.0903, 0.2243, 0.9999], ["C", "2i", 0.0919, 0.8962, 0.8412], ["C", "2i", 0.1412, 0.6818, 0.513], ["C", "2i", 0.1564, 0.5805, 0.6466], ["C", "2i", 0.2277, 0.6462, 0.9561], ["C", "2i", 0.235, 0.6039, 0.4061], ["C", "2i", 0.238, 0.7928, 0.5449], ["C", "2i", 0.2414, 0.7693, 0.8651], ["C", "2i", 0.2657, 0.2185, 0.924], ["C", "2i", 0.2829, 0.7058, 0.287], ["C", "2i", 0.3101, 0.8808, 0.4273], ["C", "2i", 0.4082, 0.7901, 0.33], ["H", "2i", 0.0539, 0.5554, 0.0956], ["H", "2i", 0.058, 0.6304, 0.7155], ["H", "2i", 0.106, 0.9919, 0.7718], ["H", "2i", 0.1425, 0.4728, 0.6424], ["H", "2i", 0.139, 0.8662, 0.5976], ["H", "2i", 0.1484, 0.5389, 0.3791], ["H", "2i", 0.1895, 0.0039, 0.1091], ["H", "2i", 0.1531, 0.7812, 0.2376], ["H", "2i", 0.1884, 0.9665, 0.3782], ["H", "2i", 0.2534, 0.1805, 0.8332], ["H", "2i", 0.2917, 0.3256, 0.8965], ["H", "2i", 0.3444, 0.5485, 0.9751], ["H", "2i", 0.3661, 0.5256, 0.4499], ["H", "2i", 0.3532, 0.6413, 0.2167], ["H", "2i", 0.3887, 0.1429, 0.9805], ["H", "2i", 0.4015, 0.9373, 0.4625], ["H", "2i", 0.4476, 0.8627, 0.2464], ["H", "2i", 0.4608, 0.2875, 0.625], ["O", "2i", 0.3484, 0.5583, 0.6863], ["O", "2i", 0.4021, 0.3513, 0.1618], ["O", "2i", 0.4561, 0.9036, 0.7149], ["N", "2i", 0.3949, 0.6953, 0.6363], ["S", "2i", 0.4409, 0.7592, 0.769], ["Br", "2i", 0.1255, 0.2173, 0.5379]], "relaxed_in": "r²SCAN+rVV10", "starting_structure": "a measured one from the Crystallography Open Database"}, "ground_state": {"method": "r²SCAN+rVV10", "program": "dft", "energy_above_hull_meV_per_atom": 250, "magnetic_order": "none"}, "notes_on_the_results": {"notes": ["Every transition is moved up by 1.05 eV, which makes the least direct gap 5.04 eV, as in HSE06. That is also its band gap, to within 0.02 eV.", "The transition across r²SCAN+rVV10's least direct gap, at a point near k = (0.11, 0.47, −0.29), is weak: its Kane energy 2|p|²/m is 0.49 eV, as a mean over polarisations. That is summed over the 2 transitions within about 0.03 eV of the lowest. The first transition at that point whose mean Kane energy is 1 eV or more lies 0.62 eV higher. But absorption is strong just above that gap, so the transition across the least direct gap doesn't describe the edge.", "Some polarisation reaches 1 per μm at 5.04 eV, and at 5.74 eV all of them do, a spread of 0.70 eV. The first polarisation lies at 43° from c and the last at 31° from c, 60° apart. In between, the strongest absorption falls back to 0.00 per μm, at 5.40 eV.", "Up to 12 eV, the mean ε₂, smoothed by 0.1 eV, has 6 peaks, of which the lowest in energy and the most prominent are 1.2 at 5.1 eV, 3.2 at 5.7 eV, 1.6 at 8.2 eV and 2.3 at 9.6 eV.", "The remaining notes are on the crystal's structure and ground state.", "Its volume ends 5% smaller than in the measured structure from which it began. The calculation leaves out thermal and zero-point expansion."]}, "run_times": {"this_property": ["HSE06 single point with band energies (76 atoms, 12 k-points, bands at 8 k-points): 58 s on 32 vCPUs (Intel Xeon).", "r²SCAN+rVV10 single point with independent-particle optics (76 atoms, 36 k-points, 286 bands, k·p interpolation between the k-points): 96 s on 16 vCPUs (Intel Xeon).", "r²SCAN+rVV10 single point with independent-particle optics (76 atoms, 36 k-points, 1 k-point for the optics, 112 empty bands): 70 s on 16 vCPUs (Intel Xeon).", "Together these used 75 vCPU-minutes."]}}